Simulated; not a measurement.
{"formula": "CuSO4·H2O", "space_group": "P-1", "property": "refractive index and optical absorption", "method": {"name": "r²SCAN+rVV10 by independent particles, moved to HSE06's gap, without excitons, local fields, phonons or spin–orbit coupling", "program": "dft", "known_error": "We have no test on magnets, and in our tests on 54 other crystals with direct gaps over 1.2 eV, it missed the refractive index measured below the gap by 3% on average."}, "notes": ["The onsets share the error of HSE06's gap. In our tests on nine magnetic oxides of copper, HSE06's gap was always wider than the measured one, by 1.4 eV on average.", "The remaining notes are on the crystal's structure and ground state.", "Without a U, the gap in r²SCAN+rVV10 of a compound with moments on an open d shell can be several times too narrow.", "r²SCAN+rVV10 can choose the wrong magnetic order, or give one to a crystal that really has none."], "caution": "Some of these results are doubtful; see the notes after them.", "structure": {"cell": {"a": 4.987, "b": 5.162, "c": 7.521, "alpha": 109.64, "beta": 107.27, "gamma": 91.56}, "sites": [["Cu", "1a", 0, 0, 0], ["Cu", "1f", 0.5, 0, 0.5], ["H", "2i", -0.0109, 0.7853, 0.3233], ["H", "2i", 0.1849, 0.6303, 0.2083], ["S", "2i", 0.387, 0.6784, 0.7597], ["O", "2i", 0.1445, 0.8187, 0.275], ["O", "2i", 0.2566, 0.7358, 0.9196], ["O", "2i", 0.2761, 0.4004, 0.6099], ["O", "2i", 0.2992, 0.3137, 0.1498], ["O", "2i", 0.3346, 0.8997, 0.6746]], "relaxed_in": "r²SCAN+rVV10", "starting_structure": "a calculated one from the Alexandria database"}, "values": {"refractive_index_at_long_wavelengths": 1.68, "electronic_permittivity": 2.82, "refractive_index_at_589_nm": 1.7, "refractive_index_at_589_nm_by_polarisation": {"at 41° from b": 1.65, "at 52° from c": 1.71, "at 24° from a": 1.74}, "birefringence_at_long_wavelengths": 0.076, "birefringence_at_589_nm": 0.085, "abbe_number": 40, "onset_of_direct_absorption_at_1_per_μm_eV": 4.27, "onset_above_band_gap_eV": 0.03, "onset_of_direct_absorption_at_10_per_μm_eV": 4.57, "direct_absorption_at_589_nm_per_μm": 0, "efficiency_of_an_ideal_solar_cell_0.5_μm_thick_by_direct_absorption_percent": 0.0}, "ground_state": {"method": "r²SCAN+rVV10", "program": "dft", "energy_above_hull_meV_per_atom": 0, "magnetic_order": "antiferromagnetic"}, "notes_on_the_results": {"notes": ["Every transition is moved up by 2.71 eV, which makes the least direct gap 4.27 eV, as in HSE06. The band gap in HSE06 is 4.24 eV, and without phonons nothing is absorbed between the two.", "The transition across r²SCAN+rVV10's least direct gap is weak: its Kane energy 2|p|²/m is 0.03 eV, as a mean over polarisations. No transition at that point up to 3.0 eV higher has a mean Kane energy of 1 eV.", "Some polarisation reaches 1 per μm at 4.27 eV, and at 4.45 eV all of them do, a spread of 0.19 eV. The first polarisation lies at 51° from a and the last at 31° from a, 77° apart.", "Up to 11 eV, the mean ε₂, smoothed by 0.1 eV, has peaks of 0.83 at 4.7 eV, 1.3 at 5.7 eV, 0.71 at 7.3 eV and 0.43 at 10.0 eV.", "The shift exceeds the gap that it corrects, so the strength of the absorption near the edge is uncertain. Where that absorption is strong, the index is uncertain too, even at long wavelengths. In a magnet one shift for all transitions is crude, and those within an ion's own shell, which colour many such crystals, are missing."]}, "run_times": {"this_property": ["HSE06 single point with band energies (36 atoms, 24 k-points, bands at 6 k-points, spin-polarised): 85 s on 16 vCPUs (Intel Xeon).", "r²SCAN+rVV10 single point with independent-particle optics (36 atoms, 120 k-points, 200 bands, k·p interpolation between the k-points, spin-polarised): 2.5 min on 16 vCPUs (Intel Xeon).", "r²SCAN+rVV10 single point with independent-particle optics (36 atoms, 120 k-points, 1 k-point for the optics, 47 empty bands, spin-polarised): 86 s on 16 vCPUs (Intel Xeon).", "Together these used 86 vCPU-minutes."]}}